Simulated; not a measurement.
{"formula": "Cs2TlUCl6", "space_group": "Pmmn", "property": "Bader charges", "method": {"name": "r²SCAN+U (U = 1 eV on uranium), with Bader's analysis of the density", "program": "our DFT code", "known_error": "In our tests on over 100 crystals, our DFT code's and VASP's mean charges of an element differed by 0.01 e in the median, and by about 0.3 e at most, in perchlorates, where our DFT code's match a calculation with all the electrons."}, "notes": ["A Bader charge is not an oxidation state: in a salt it's usually smaller, and in an alloy it also counts how the atoms share the space.", "Our own script averages the atoms' charges, and gives any maximum of the density on a bond between two like atoms of a non-metal or metalloid to those atoms.", "The values leave out spin–orbit coupling.", "The remaining notes are on the crystal's structure and ground state.", "The ground state's moments on uranium are the spins alone, without the orbital moments that spin–orbit coupling brings. The real moments on uranium, and their order, may be quite different, or they may vanish.", "In our tests on UO₂, CeO₂ and CeF₃, the gap in r²SCAN+U was about 1 to 3 eV too narrow (against the measured gaps in Chen and Kaltsoyannis, J. Phys. Chem. C 126, 11426, 2022; Lukens et al., Chemical Science, 2023; and Itoh et al., Journal of Luminescence, 2009).", "With spin–orbit coupling a gap in r²SCAN+U is usually too narrow, so it needn't be nearer the real one than the gap without.", "r²SCAN+U can choose the wrong magnetic order, or give one to a crystal that really has none."], "caution": "The crystal's structure or ground state is in some doubt; see the notes after the results.", "structure": {"origin_choice": 2, "cell": {"a": 7.881, "b": 11.539, "c": 8.75}, "sites": [["Cs", "4e", 0.25, 0.0296, 0.196], ["Tl", "2a", 0.25, 0.25, 0.7092], ["U", "2b", 0.25, 0.75, 0.7865], ["Cl", "4e", 0.25, 0.5112, 0.7974], ["Cl", "4f", 0.0125, 0.25, 0.4191], ["Cl", "4f", 0.5086, 0.25, 0.9825]], "relaxed_in": "r²SCAN+U (U = 1 eV on uranium)", "starting_structure": "a calculated one from the Alexandria database"}, "values": {"mean_charges_e": {"Cs": 0.9, "Tl": 0.77, "U": 2.11, "Cl": -0.78}, "mean_basin_volumes_Å3": {"Cs": 41.1, "Tl": 32.4, "U": 21.5, "Cl": 36.2}}, "ground_state": {"method": "r²SCAN+U", "program": "our DFT code", "energy_above_hull_meV_per_atom": 31, "magnetic_order": "ferromagnetic", "kind_of_order_is_decided_in_this_method": false}, "notes_on_the_results": {"notes": ["The basins leave out 11% of the cell, where the density is under 0.001 electrons per bohr³.", "The remaining notes are on the crystal's structure and ground state.", "The magnetic order is undecided, since the lowest states are too close to rank with confidence. The spins lie 7.9 Å or more apart and hardly couple, so they would be paramagnetic at all but the lowest temperatures."]}, "run_times": {"this_property": ["Our DFT code, r²SCAN+U single point with Bader charges (20 atoms, 72 k-points, spin-polarised): 1.7 min on 16 vCPUs (Intel Xeon)."]}}